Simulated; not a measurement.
{"formula": "LaCoSi2", "space_group": "R-3m", "property": "Bader charges", "method": {"name": "r²SCAN, with Bader's analysis of the density", "program": "our DFT code", "known_error": "In our tests on over 100 crystals, our DFT code's and VASP's mean charges of an element differed by 0.01 e in the median, and by about 0.3 e at most, in perchlorates, where our DFT code's match a calculation with all the electrons."}, "notes": ["A Bader charge is not an oxidation state: in a salt it's usually smaller, and in an alloy it also counts how the atoms share the space.", "Our own script averages the atoms' charges, and gives any maximum of the density on a bond between two like atoms of a non-metal or metalloid to those atoms.", "Electrons between the atoms, as in an electride, count as an atom's unless the density has a maximum there."], "structure": {"cell": {"a": 3.908, "c": 16.272}, "sites": [["La", "3a", 0, 0, 0], ["Co", "3b", 0, 0, 0.5], ["Si", "6c", 0, 0, 0.2026]], "relaxed_in": "r²SCAN", "starting_structure": "a calculated one from the Alexandria database"}, "values": {"mean_charges_e": {"La": 1.38, "Co": -0.81, "Si": -0.29}, "mean_basin_volumes_Å3": {"La": 22.6, "Co": 15.4, "Si": 16.9}}, "ground_state": {"method": "r²SCAN", "program": "our DFT code", "energy_above_hull_meV_per_atom": 0, "magnetic_order": "none"}, "run_times": {"this_property": ["Our DFT code, r²SCAN single point with Bader charges (4 atoms, 3,136 k-points): 21 s on 4 vCPUs (AMD EPYC)."]}}